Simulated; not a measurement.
{"film": "amorphous In–Zn oxide (In:Zn = 1:1)", "defect": "one added H", "method": "Plane-wave PAW DFT in VASP 6.6.1, with the potentials In_d, Ga_d_GW, Zn, O and H, at 450 eV, in a periodic amorphous cell of about 72 metal atoms, made self-consistent at the one k-point (¼, ¼, ¼). Each run begins with a rough one in PBEsol, which in a charged cell gives a BRMIX warning, as it starts from neutral atoms. Every run is a single point at a structure that r²SCAN relaxed in our DFT code, in a cell that a learned potential had quenched. A defect's structure is a minimum from a search about one site. It needn't be the lowest there, nor its charge the stable one. The cell has one defect for about 100 O, and a uniform background cancels any charge. Its O are matched to the perfect film's by the least movement, which also names any vacant site, and a distance from the defect is from the nearest of that site and its H. r²SCAN and LAK are meta-GGAs, and HSE06 is a screened hybrid. A quadrupole coupling, as NMR sees it, is C_Q = eQV_zz/h, where V_zz is the largest principal value in size of the electric field gradient at the nucleus, with the atoms at rest and no spin. η is that tensor's asymmetry, from 0 to 1, and near 1 the sign of C_Q means little. Q is 2.85783 for ²H, −25.58 for ¹⁷O, 772 for ¹¹⁵In, 107 for ⁷¹Ga and 122 for ⁶⁷Zn, in mb (Pyykkö, Mol. Phys. 116, 1328, 2018), the last good to 8%. The cores are frozen, so their polarisation is left out. The atoms described are any H, any hydroxyl's O, the nearest metal to any H on metal and, where electrons are trapped, the nearby metal or pair of metals whose spheres gain most s electrons in r²SCAN. Beside an H, those must also match the metals that hold the electrons in our DFT code. If that leaves no O or no metal, the most changed one is added, which is that within 4 Å whose 1s level the defect moves most, up or down. In, Ga and Zn count as bonded to O within 2.65, 2.35 and 2.5 Å, and to H within 2.45, 2.2 and 2.25, and H to O within 1.3.", "film's_making": "The film is modelled by 7 cubic, periodic and stoichiometric cells of 162 atoms, with no surface and no hydrogen of their own. A learned potential cooled each from a melt, at 10 K/ps from 1,900 to 700 K, at no pressure. 5 more of this film's cells were dropped for beginning to crystallise. r²SCAN relaxed the cells to zero pressure, though a cube keeps a shear stress of about 1 GPa, and aged them: it put a vacancy (neutral, and +2) or a proton at each O, or a hydride beside each metal atom, relaxed, undid that and relaxed again, and kept any form that was over 0.04 eV lower with no O–O or metal–metal bond. A wider search can still find lower ones. A sputtered or ALD film isn't made so, and its structure may differ.", "known_errors": "Against PySCF's r²SCAN with all electrons in 11 small molecules, the gradients at In, Ga and Zn were on average 10 to 12% too small with the usual potentials, and 2 to 4% with semicore ones, which free the next s and p shells. With either they were about 4% too small at O, and 3% too large at H. In four cells of amorphous InGaZnO₄, semicore potentials raised In's by 10%, Ga's by 9% and Zn's by 4%. No value here is corrected for that. In five defects' cells with the usual potentials, a cutoff of 600 eV or four k-points moved an element's in r²SCAN by under 1% on average. No larger cell was tried, and no second code has repeated a film.", "lab_check": "Against seven measured couplings of Zn, Ga and O in crystalline oxides and hydroxides, r²SCAN's median miss was 20%, which misses our bar of 15%, LAK's 20% and HSE06's 18%. r²SCAN's were 20 to 26% too small at three Ga, 43% at the one Zn, and up to 17% too large at three O. With semicore potentials, which we tried afterwards, its median miss was 18%. We found none at In or H, or in a film.", "series": "Quadrupole couplings: added H atoms in amorphous In–Zn oxide (In:Zn = 1:1)", "cell": {"name": "cell 2, site 135", "atoms_with_no_defect": "In36 Zn36 O90", "side_Å": 12.77, "film's_density_g/cm³": 6.32}, "charge": "−1", "hydrogen_is": "H on metal", "atoms_within_4_Å_of_the_defect_or_described_below,_by_their_numbers_in_this_cell,_xyz_in_Å": "H 162: 0.00 0.00 0.00; Zn 70: 1.36 -0.63 -0.67; In 11: -0.95 0.74 -1.71; In 23: -1.30 0.11 1.90; O 97: 0.78 1.89 -1.18; O 88: -2.36 -0.08 0.09; O 72: 0.94 -2.40 0.02; Zn 56: 0.60 2.48 0.68; O 155: 0.31 -1.02 2.67; O 152: -1.40 -1.26 -2.28; O 150: 3.01 0.18 0.10; O 100: -0.52 2.01 2.27; Zn 51: -2.38 -1.93 -0.55; O 106: 2.28 -0.44 -2.49; O 93: -2.42 2.18 -1.53; In 0: 1.04 -2.91 2.08; O 111: 2.26 2.88 1.60", "about_this_form": ["This form came from a search for H on metal, which usually isn't the lowest at this charge: in r²SCAN a hydroxyl beside a metal–metal bond is often lower.", "The film doesn't go back once this defect is undone, so its changes include a lasting rearrangement."], "nuclei": [{"nucleus": "²H of atom 162", "is": "an H on metal", "neighbours_(and_how_many_O_each_metal_has)": "Zn at 1.64 Å (3 O), In at 2.09 Å (5 O), In at 2.31 Å (4 O); nearest O at 2.36 and 2.36 Å", "C_Q_MHz": {"r²SCAN": 0.046, "LAK": 0.047, "HSE06": 0.048}, "η": {"r²SCAN": 0.66, "LAK": 0.67, "HSE06": 0.66}}, {"nucleus": "¹⁷O of atom 72", "is": "the most changed O within 4 Å", "neighbours_(and_how_many_O_each_metal_has)": "Zn at 1.95 Å (3 O), In at 2.06 Å (4 O), In at 2.12 Å (5 O)", "from_the_defect_Å": 2.58, "in_the_perfect_film": "Zn at 1.92 Å (4 O), In at 2.05 Å (4 O), In at 2.18 Å (5 O)", "moved_from_there_Å": 0.19, "in_the_perfect_film_in_r²SCAN": {"C_Q_MHz": 4.46, "η": 0.33}, "C_Q_MHz": {"r²SCAN": 4.42, "LAK": 4.14, "HSE06": 4.61}, "η": {"r²SCAN": 0.16, "LAK": 0.17, "HSE06": 0.14}}, {"nucleus": "⁶⁷Zn of atom 70", "is": "the nearest metal to an H on metal", "neighbours": "O at 1.95, 1.99 and 2.05 Å; H at 1.64 Å; nearest metal In at 2.87 Å", "from_the_defect_Å": 1.64, "in_the_perfect_film": "O at 1.91, 1.92, 2.00 and 2.10 Å; nearest metal In at 3.01 Å", "moved_from_there_Å": 0.06, "in_the_perfect_film_in_r²SCAN": {"C_Q_MHz": -21.6, "η": 0.87}, "C_Q_MHz": {"r²SCAN": 17.6, "LAK": 18.1, "HSE06": 18.2}, "η": {"r²SCAN": 0.78, "LAK": 0.76, "HSE06": 0.76}}], "other_atoms_within_4_Å": {"columns": "the atom (and its neighbours), its distance from the defect in Å, C_Q in MHz in the perfect film in r²SCAN, the same here in r²SCAN, LAK and HSE06, and η here in r²SCAN", "rows": ["In 11 (5 O and 1 H, was 5 O) 2.09 230 249 246 262 0.42", "In 23 (4 O and 1 H, was 4 O) 2.31 235 225 222 239 0.31", "O 97 (In2Zn, was InZn2) 2.36 4.43 3.70 3.52 3.85 0.41", "O 88 (In2Zn2) 2.36 3.73 3.77 3.59 3.86 0.28", "Zn 56 (4 O) 2.64 -13.3 17.9 18.3 18.3 0.71", "O 155 (In3) 2.88 4.32 4.29 3.95 4.60 0.48", "O 152 (In3Zn) 2.96 -2.89 2.74 2.64 2.87 0.87", "O 150 (In3Zn) 3.02 2.38 1.94 1.86 2.06 0.79", "O 100 (In2Zn2) 3.07 4.24 4.41 4.12 4.59 0.24", "Zn 51 (4 O) 3.11 -24.4 -24.7 -25.0 -26.1 0.35", "O 106 (In2Zn2) 3.40 -1.51 -1.71 -1.56 -1.84 0.83", "O 93 (InZn3) 3.60 -2.01 -2.49 -2.34 -2.69 0.45", "In 0 (5 O) 3.73 244 219 215 228 0.56", "O 111 (In2Zn2) 4.00 1.21 1.35 1.26 1.45 0.95"]}, "run_times": ["r²SCAN ground state, with core levels and field gradients, in VASP, 2 runs (162 to 163 atoms): 715 to 1,083 s each on 16 vCPUs (AMD EPYC).", "LAK ground state, with core levels and field gradients, in VASP (163 atoms): 534 s on 16 vCPUs (AMD EPYC).", "HSE06 ground state, with core levels and field gradients, in VASP (163 atoms): 2,152 s on 16 vCPUs (Intel Xeon)."]}